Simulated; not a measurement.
{"formula": "Y2Nb3Ge4", "space_group": "P2_1/c", "property": "plasma frequency and Fermi velocity", "method": {"name": "r²SCAN", "program": "The DFT code and BoltzTraP2 26.3.1", "known_error": "In our tests on 28 metals, its plasma frequencies missed the measured ones by 13% in the median and were mostly too high, most of all in the magnets Fe and FeSn, at 1.7 and 2.6 times the measured."}, "notes": ["BoltzTraP2 interpolated the bands from 1290 irreducible k-points. The sums over the Fermi surface are at 300 K, without spin–orbit coupling. The plasma frequency is Drude's, unscreened. All electrons are taken to have one mean free path λ, which isn't calculated. Correlations that make electrons heavier are left out."], "caution": "The crystal's structure or ground state is in some doubt; see the notes after the results.", "structure": {"cell": {"a": 7.162, "b": 7.159, "c": 7.021, "beta": 109.41}, "sites": [["Y", "4e", 0.3123, 0.1715, 0.44], ["Nb", "2a", 0, 0, 0], ["Nb", "4e", 0.2435, 0.6754, 0.2535], ["Ge", "4e", 0.0077, 0.1303, 0.6332], ["Ge", "4e", 0.4154, 0.5382, 0.6417]], "relaxed_in": "r²SCAN", "starting_structure": "a calculated one from the Alexandria database"}, "values": {"plasma_frequency_eV": 2.4, "rms_fermi_velocity_1e5_m_per_s": 2.99, "resistivity_times_mean_free_path_1e-16_ohm_m2": 26.8, "lowest_plasma_frequency_eV": 2.23, "highest_plasma_frequency_eV": 2.61, "resistivity_times_mean_free_path_along_best_axis_1e-16_ohm_m2": 22.5, "resistivity_times_mean_free_path_along_worst_axis_1e-16_ohm_m2": 31.2}, "ground_state": {"method": "r²SCAN", "program": "dft", "energy_above_hull_meV_per_atom": 10, "magnetic_order": "none"}, "notes_on_the_results": {"notes": ["The plasma frequency is 2.61 eV along b, 2.35 at 12° from [10−1] and 2.23 at 14° from [101], with a root mean square of 2.40. On their own k-mesh, these sums have 0.47 states per eV and atom at the Fermi level.", "The resistivity times λ is 22.5 × 10⁻¹⁶ Ω m² along b, 28.2 at 4° from [10−1] and 31.2 at 3° from [101], with a harmonic mean of 26.8.", "The remaining notes are on the crystal's structure and ground state.", "The crystal lies 10 meV per atom above another structure of this formula, one from the Materials Project in space group Pnma."]}, "run_times": {"this_property": ["r²SCAN single point with band energies, 8 runs (18 atoms, 150 k-points): from 23 s (bands at 75 k-points) to 74 s (bands at 645 k-points) on 16 vCPUs, summing to 6.3 min.", "BoltzTraP2, band interpolation and Boltzmann transport, 4 runs (18 atoms, 8 bands): from 2 s (75 irreducible k-points) to 7 s (1,290 irreducible k-points) on 4 vCPUs (AMD EPYC), summing to 14 s.", "Together these used 1.7 vCPU-hours."]}}